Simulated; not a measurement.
{"formula": "Pd3In2Ga2", "space_group": "Immm", "property": "relaxed structure and formation energy", "method": {"name": "r²SCAN", "program": "dft", "known_error": "On alloys and other crystals with few anions or none in our tests, it missed measured formation enthalpies by 0.05 eV per atom and volumes by 1.5% on average. Its competing phases and elements may have used any of our builds. Put on one zero, their energies agreed within 0.13 meV per atom in nine of ten, but about one magnetic run in fifty ended in another state."}, "notes": ["A learned potential took the relaxation's first steps, and DFT finished it. No distortion of lower symmetry was looked for, except any that an order of spins or orbitals brings, so the crystal may be unstable against one.", "The hull is built from a list of measured and predicted phases of these elements, in the same method. Most of those were relaxed by a learned potential and then loosely by DFT, which in a few left the potential's cell as it was.", "In our tests the cohesive energies of 22 transition metals missed by 0.4 eV per atom on average, and a compound carries its elements' errors in proportion.", "The states at the Fermi level are averaged over about 0.1 eV.", "A label such as Pd1 counts that element's sites, in the structure's order.", "The formation energy is relative to fcc Pd (ferromagnetic in r²SCAN, unlike the real metal; the moments lower that metal by about 10 meV per Pd atom), tetragonal In and α-Ga.", "Our list of phases has no other structure of this formula, so none was compared."], "values": {"formation_energy_eV_per_atom": -0.503, "energy_above_hull_meV_per_atom": 82, "cohesive_energy_eV_per_atom": 3.76, "band_gap_eV": 0.0, "states_at_fermi_level_per_eV_per_atom": 0.31, "unenhanced_sommerfeld_coefficient_mJ_per_K2_per_mol_of_atoms": 0.72, "density_g_per_cm3": 9.25, "volume_Å3_per_atom": 17.64, "magnetic_order": "none", "dimensions_of_bonding": 3, "is_polar": false, "nearest_neighbours_Å": {"Pd–Ga": 2.58, "Pd–In": 2.75}, "neighbours": {"Pd1": "4 Ga at 2.61 Å, 4 In at 2.75 Å and 2 Pd at 3.03 Å", "Pd2": "4 Ga (2 at 2.58 and 2 at 2.92 Å), 4 In (2 at 2.77 and 2 at 2.79 Å) and 5 Pd (1 at 3.03 and 4 at 3.13 Å)", "In": "6 Pd (2 at 2.75, 2 at 2.77 and 2 at 2.79 Å), 1 In at 3.01 Å and 4 Ga at 3.12 Å", "Ga": "6 Pd (2 at 2.58, 2 at 2.61 and 2 at 2.92 Å), 1 Ga at 3.08 Å and 4 In at 3.12 Å"}, "lowest_mixture_of_other_formulas": [{"formula": "PdGa", "space_group": "P2_13", "share_of_atoms": 0.571, "formation_energy_eV_per_atom": -0.656, "structure_is_from": "the Materials Project"}, {"formula": "Pd3In7", "space_group": "Im-3m", "share_of_atoms": 0.286, "formation_energy_eV_per_atom": -0.458, "structure_is_from": "the Materials Project"}, {"formula": "Pd2In3", "space_group": "P-3m1", "share_of_atoms": 0.143, "formation_energy_eV_per_atom": -0.556, "structure_is_from": "the Materials Project"}], "energy_above_that_mixture_meV_per_atom": 82}, "structure": {"cell": {"a": 4.206, "b": 4.609, "c": 12.741}, "sites": [["Pd", "2a", 0, 0, 0], ["Pd", "4i", 0, 0, 0.2382], ["In", "4j", 0.5, 0, 0.3818], ["Ga", "4j", 0.5, 0, 0.1208]], "relaxed_in": "r²SCAN", "before_relaxation": {"source": "a calculated one from the Alexandria database", "space_group": "Immm", "cell": {"a": 4.281, "b": 4.673, "c": 12.768}, "sites": [["Pd", "2a", 0, 0, 0], ["Pd", "4i", 0, 0, 0.2389], ["In", "4j", 0.5, 0, 0.3818], ["Ga", "4j", 0.5, 0, 0.1204]]}}, "notes_on_the_results": {"notes": ["No lower state came from starting with parallel spins."]}, "run_times": {"relaxation_and_ground_state": ["The learned potential PET-MAD, first guess at the structure, which DFT may not use (7 atoms): 15 s on 4 vCPUs (AMD EPYC).", "r²SCAN single point, 5 runs (7 atoms): from 8 s (240 k-points, light settings) to 22 s (720 k-points) on 4 vCPUs, summing to 67 s.", "r²SCAN relaxation, 2 runs (7 atoms): 8 s (320 k-points, 6 steps) and 10 s (720 k-points, 4 steps) on 16 vCPUs (AMD EPYC).", "r²SCAN single point with band energies (7 atoms, 392 k-points, bands at 306 k-points): 16 s on 16 vCPUs (Intel Xeon).", "Together these used 15 vCPU-minutes."]}}